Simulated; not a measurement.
{"formula": "Zr2GaSi", "space_group": "Amm2", "property": "plasma frequency and Fermi velocity", "method": {"name": "r²SCAN", "program": "The DFT code and BoltzTraP2 26.3.1", "known_error": "In our tests on 28 metals, its plasma frequencies missed the measured ones by 13% in the median and were mostly too high, most of all in the magnets Fe and FeSn, at 1.7 and 2.6 times the measured."}, "notes": ["BoltzTraP2 interpolated the bands from 475 irreducible k-points. The sums over the Fermi surface are at 300 K, without spin–orbit coupling. The plasma frequency is Drude's, unscreened. All electrons are taken to have one mean free path λ, which isn't calculated. Correlations that make electrons heavier are left out."], "caution": "The crystal's structure or ground state is in some doubt; see the notes after the results.", "structure": {"cell": {"a": 3.801, "b": 3.848, "c": 10.081}, "sites": [["Zr", "2a", 0, 0, 0], ["Zr", "2b", 0.5, 0, 0.2869], ["Ga", "2a", 0, 0, 0.7241], ["Si", "2b", 0.5, 0, 0.5629]], "relaxed_in": "r²SCAN", "starting_structure": "a calculated one, made by putting other elements into a structure from the Materials Project or the Crystallography Open Database and relaxing it with the learned potential PET-OMat"}, "values": {"plasma_frequency_eV": 3.74, "rms_fermi_velocity_1e5_m_per_s": 4.91, "resistivity_times_mean_free_path_1e-16_ohm_m2": 17.8, "lowest_plasma_frequency_eV": 2.87, "highest_plasma_frequency_eV": 4.89, "resistivity_times_mean_free_path_along_best_axis_1e-16_ohm_m2": 10.4, "resistivity_times_mean_free_path_along_worst_axis_1e-16_ohm_m2": 29.5}, "ground_state": {"method": "r²SCAN", "program": "dft", "energy_above_hull_meV_per_atom": 8, "magnetic_order": "none"}, "notes_on_the_results": {"notes": ["The plasma frequency is 4.89 eV along a, 3.12 along c and 2.87 along b, with a root mean square of 3.74. On their own k-mesh, these sums have 0.41 states per eV and atom at the Fermi level.", "The resistivity times λ is 10.4 × 10⁻¹⁶ Ω m² along a, 25.4 along c and 29.5 along b, with a harmonic mean of 17.8.", "The remaining notes are on the crystal's structure and ground state.", "The crystal lies 8 meV per atom above another structure of this formula, one from Alexandria in space group P2_1/m."]}, "run_times": {"this_property": ["r²SCAN single point with band energies, 3 runs (4 atoms, 576 k-points): from 15 s (bands at 170 k-points) to 24 s (bands at 475 k-points) on 4 vCPUs (AMD EPYC), summing to 60 s.", "BoltzTraP2, band interpolation and Boltzmann transport, 2 runs (4 atoms, 3 bands): 4 s (170 irreducible k-points) and 4 s (475 irreducible k-points) on 4 vCPUs (Intel Xeon).", "Together these used 4.5 vCPU-minutes."]}}